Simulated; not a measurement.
{"title": "On fluorinated monoclinic ZrO₂(-111), with 18.0 F per nm², one Zr atom takes 3 CH₃COO in exchange for the surface's halide", "sort": "ligand exchange", "process": "A model of a step in thermal atomic layer etching. Materials and reagents are varied systematically, so this pair needn't be a known or workable etch.", "surface": "fluorinated monoclinic ZrO₂(-111), with 18.0 F per nm². The reacting atom is one of the top Zr atoms, chosen for its bonds to F. As prepared it has 5 F and 3 O as neighbours, of which 1 F is terminal. But the starting surface here is a rebuilt form that a search found, 0.85 eV below the prepared one in r²SCAN+rVV10, in which the Zr atom has already come out onto the surface, 6.4 Å from its site, and has 6 F as neighbours. An O and an F have also traded sites 8 Å from that atom, which gives 0.2 eV of that gain.", "notation": "Each energy is that of its equation's right side less the left, so it's negative where energy is released. What isn't in square brackets is a gas.", "series": [{"series": "On fluorides and fluorinated surfaces, a metal atom takes 3 CH₃COO in exchange for the surface's halide", "what_changes": "the surface", "here": "fluorinated monoclinic ZrO₂(-111), with 18.0 F per nm²"}, {"series": "On fluorinated monoclinic ZrO₂(-111), with 18.0 F per nm², one Zr atom takes 3 of an anionic ligand in exchange for the surface's halide", "what_changes": "the ligand", "here": "CH₃COO"}, {"series": "On fluorinated monoclinic ZrO₂(-111), with 18.0 F per nm², one Zr atom takes one CH₃COO after another", "what_changes": "their number", "here": 3}], "method": {"slab": "The slab was cut from the bulk crystal, with 3 trilayers, of which the lowest is held. Some of the top layer's O were each exchanged for two F, at places that were sought with the learned potential PET-MAD and ranked in r²SCAN+rVV10. That layer is an oxyfluoride, with about a quarter of the F below the surface. Its back has the same ending, which is held too. For this record DFT relaxed all but the 48 held atoms of the slab's 132 (Zr₃₆O₄₈F₄₈), in a periodic cell of 11.97 by 12.18 Å at 114° (1.33 nm²) that is 30 Å high.", "dft": "Plane-wave PAW DFT in our DFT code, with a cutoff of 570 eV (around which the plane waves fade out), the Γ point alone, Gaussian smearing of 0.02 eV and a dipole correction. Each gas is one molecule in a box, at the same cutoff. Structures were converged on r²SCAN+rVV10's own forces, to 0.03 eV/Å unless a doubt says otherwise, by our optimiser, in which a learned potential only chooses the next point. Each energy is then a single point with a search for lower electronic states, magnetic ones included. The values in HSE06-D3(BJ), rev-vdW-DF2, RPBE and ωB97M-V are such single points on r²SCAN+rVV10's structures, and not those methods' own minima or saddles. RPBE has no dispersion term, so can put a state that dispersion binds, as it does a large adsorbed molecule, far too high.", "search": "Each changed surface was searched with the potential PET-MAD-S 1.6, learned from r²SCAN without spin, with D3(BJ) added, in 480 to 768 relaxations from random starts, short hot dynamics, ligands placed anew and hops of anions. Only forms in which every ligand is whole and bonded to the reacting atom, and no other metal atom has moved by over 1.6 Å, were counted. Those counts include a deeper search, from new starts and with more moves of anions, for the starting surface, the surface with 2 CH₃COO on its Zr atom and 2 F fewer, the surface with 3 CH₃COO on its Zr atom and 3 F fewer and the surface without its Zr atom and 4 F. The prepared surface stays the start unless DFT puts another form over 0.1 eV lower. A further search began from a form of the state before that DFT had relaxed. The vacancy was also searched without the limit on moves, which found nothing over 0.1 eV below the given form. More starts were then made from these states' forms and their relatives' (with other ligands, or more or fewer, on this slab or a like one), and most were first relaxed and ranked with a second learned potential. Such a start led DFT to the given form of [the starting surface], [the surface with 2 CH₃COO on its Zr atom and 2 F fewer] and [the surface without its Zr atom and 4 F]. This record's counts and times leave out that ranking, and the starts that weren't kept. Molecules' shapes and spins were searched with the learned potential OrbMol-v2. DFT relaxed the lowest one or few of each, and its own lowest is given. A lower form may exist."}, "known_errors": ["This sort missed our check against the temperatures at which chlorosilanes and TiCl₄ begin to etch fluoride powders, which tests only an order. Over 17 cases, the energy of an atom's whole removal from one flat face in r²SCAN+rVV10 put 28 of 38 like pairs (74%) in the measured order, where the mark was 75% and chance gives 50%. Those cases rest on seven slabs, and no other ligand or sort of surface was tested.", "A search with twice the effort and another seed led DFT to a form of one of the changed surfaces over 0.1 eV lower in 11 of 46 repeated cases (by up to 1.33 eV). Those repeats were made without any deeper search. On halides, slabs with 1.5 to 2.1 times the atoms changed 12 cases' energies by 0.076 eV on average (2.1% of their mean size), and by at most 0.22. VASP, on the same structures and where it found the same total moments, changed 26 cases' energies by 0.035 eV on average (1.3% of their mean size), and by at most 0.18. A finer k-mesh changed 24 cases' energies by 0.007 eV on average (0.2% of their mean size), and by at most 0.08.", "With two or more ligands on the atom, one search alone can miss a far lower form. ", "Molecules and crystals passed our check of the changes between like cases, against measured or tabulated enthalpies, which include the vibrations that these energies lack. r²SCAN+rVV10's mean errors, with their shares of the enthalpies' mean size, were 0.17 eV (5%) for 19 sublimations of halides, 0.10 eV (9%) for 13 gaseous dimers and adducts, 0.31 eV (33%) for 9 gas reactions that each exchange two to four F for Cl (half of it from InF₃ alone) and 0.33 eV (35%) for 4 reactions that form gaseous acetylacetonates. In the first two groups its values mostly lie above the enthalpies. On r²SCAN+rVV10's structures the four shares were 4, 8, 50 and 52% in HSE06-D3(BJ); 11, 10, 39 and 46% in rev-vdW-DF2; 43, 42, 41 and 53% in RPBE; 4, 5, 35 and 24% in ωB97M-V.", "Energies are electronic ones, extrapolated to no smearing, with no zero-point, thermal or entropy terms and no spin–orbit coupling. They hold for this slab and coverage, and the slab's size wasn't varied for this case.", "These are differences between minima. No barrier was calculated, nor any decomposition of the ligands, and each gas is the one written molecule, though some would condense or form larger ones."], "doubts": ["Some of these results are doubtful; see the notes after them."], "values": [{"quantity": "energy to take up the last ligand from its acid", "definition": "[the surface with 2 CH₃COO on its Zr atom and 2 F fewer] + CH₃COOH → [the surface with 3 CH₃COO on its Zr atom and 3 F fewer] + HF", "eV": {"r²SCAN+rVV10": -0.39, "HSE06-D3(BJ)": -0.5, "rev-vdW-DF2": -0.43, "RPBE": -0.09, "ωB97M-V": -0.52}, "agreement": "The 4 methods with dispersion agree on the sign, and span 0.13 eV, or 33% of r²SCAN+rVV10's value. RPBE, without dispersion, has the same sign as r²SCAN+rVV10."}, {"quantity": "energy for the atom to leave with its ligands", "definition": "[the surface with 3 CH₃COO on its Zr atom and 3 F fewer] → [the surface without its Zr atom and 4 F] + ZrF(CH₃COO)₃", "eV": {"r²SCAN+rVV10": 4.26, "HSE06-D3(BJ)": 4.2, "rev-vdW-DF2": 3.42, "RPBE": 0.22, "ωB97M-V": 4.54}, "agreement": "The 4 methods with dispersion agree on the sign, and span 1.12 eV, or 26% of r²SCAN+rVV10's value. RPBE, without dispersion, has the same sign as r²SCAN+rVV10."}, {"quantity": "energy for the atom to leave as its plain halide", "definition": "[the starting surface] → [the surface without its Zr atom and 4 F] + ZrF₄", "eV": {"r²SCAN+rVV10": 2.66, "HSE06-D3(BJ)": 2.46, "rev-vdW-DF2": 2.09, "RPBE": 0.89, "ωB97M-V": 2.71}, "agreement": "The 4 methods with dispersion agree on the sign, and span 0.62 eV, or 23% of r²SCAN+rVV10's value. RPBE, without dispersion, has the same sign as r²SCAN+rVV10."}, {"quantity": "energy of the whole removal from this site", "definition": "[the starting surface] + 3 CH₃COOH → [the surface without its Zr atom and 4 F] + ZrF(CH₃COO)₃ + 3 HF", "eV": {"r²SCAN+rVV10": 2.87, "HSE06-D3(BJ)": 2.76, "rev-vdW-DF2": 2.52, "RPBE": 1.94, "ωB97M-V": 2.88}, "agreement": "The 4 methods with dispersion agree on the sign, and span 0.36 eV, or 13% of r²SCAN+rVV10's value. RPBE, without dispersion, has the same sign as r²SCAN+rVV10."}], "notes": ["With 2 CH₃COO, 2 of the surface's own O have changed site. That state's energy includes this, on which the methods can differ much.", "With 2 CH₃COO, the Zr atom has sunk back towards the slab, which undoes part of the rebuilding.", "With 3 CH₃COO, 1 of the surface's own O has changed site. That state's energy includes this, on which the methods can differ much.", "With 3 CH₃COO, the Zr atom has moved 5.7 Å from its place in the rebuilt surface."], "states": {"about": "All of these are r²SCAN+rVV10's, unless a key names another method. An atom's number is its place in the cell, and a bonded neighbour is any atom within about 1.3 times the sum of the covalent radii. A slab's gap and edges are those of the whole thin slab at its k-points, surface states and underside included, so they aren't the material's own. Where a molecule has no bound empty level, its LUMO is a state of its box. The dipole is the whole cell's, and is positive where its positive end is on top. Numbers differ from state to state. Positions are those of the reacting atom, its ligands and their bonded neighbours, or of the atoms around a vacancy, with the vacuum along +z.", "each": [{"state": "the starting surface", "formula": "Zr₃₆O₄₈F₄₈", "other_starts_relaxed_by_dft_lie_higher_by_eV": [0.19, 0.33, 0.33, 0.37, 0.37, 0.43, 0.43, 0.85], "bonded_neighbours_Å": {"Zr112": "F128 1.89, F131 1.89, F95 1.90, F124 2.22, F130 2.22, F127 2.24"}, "bonds_that_tie_it_to_the_surface_Å": {"Zr112": [2.22, 2.22, 2.24]}, "bader_charges_e": {"Zr112": 2.82}, "gap_eV": {"r²SCAN+rVV10": 4.6, "HSE06-D3(BJ)": 5.74}, "band_edges_from_the_vacuum_eV": {"r²SCAN+rVV10": {"highest_filled": -9.79, "lowest_empty": -5.18}, "HSE06-D3(BJ)": {"highest_filled": -10.65, "lowest_empty": -4.91}}, "dipole_e_Å": -0.2, "positions_Å": "F95 0.27 -3.77 18.82; Zr112 -0.48 -2.16 18.16; F124 -1.20 -0.70 16.65; F127 0.88 -2.41 16.40; F128 -1.99 -1.82 19.26; F130 -1.85 -3.40 16.92; F131 0.73 -0.84 18.77"}, {"state": "the surface with 2 CH₃COO on its Zr atom and 2 F fewer", "formula": "Zr₃₆C₄H₆O₅₂F₄₆", "other_starts_relaxed_by_dft_lie_higher_by_eV": [0.09, 0.18, 0.2, 0.22, 0.42, 1.41, 1.41, 1.48, 1.61], "bonded_neighbours_Å": {"Zr112": "F129 1.90, F118 2.15, F124 2.23, F121 2.24, O134 2.07, O138 2.13, O109 2.19"}, "bonds_that_tie_it_to_the_surface_Å": {"Zr112": [2.15, 2.19, 2.23, 2.24]}, "ligands'_bonds_to_metal_atoms_Å": ["CH₃COO: O131–Zr105 2.15, O134–Zr112 2.07", "CH₃COO: O138–Zr112 2.13, O141–Zr107 2.11"], "rise_from_its_starting_place_Å": -1.31, "bader_charges_e": {"Zr112": 2.82, "O131": -1.26, "O134": -1.27, "O138": -1.25, "O141": -1.27, "sum over the ligands": -1.23}, "gap_eV": {"r²SCAN+rVV10": 4.6, "HSE06-D3(BJ)": 5.76}, "dipole_e_Å": 0.73}, {"state": "the surface with 3 CH₃COO on its Zr atom and 3 F fewer", "formula": "Zr₃₆C₆H₉O₅₄F₄₅", "other_starts_relaxed_by_dft_lie_higher_by_eV": [0.44, 0.44, 0.45, 0.52, 1.56, 1.56, 1.69, 1.75], "bonded_neighbours_Å": {"Zr111": "F101 1.91, F120 2.09, F117 2.13, O133 2.06, O144 2.07, O137 2.08"}, "bonds_that_tie_it_to_the_surface_Å": {"Zr111": [2.09, 2.13]}, "ligands'_bonds_to_metal_atoms_Å": ["CH₃COO: O130–Zr103 2.17, O133–Zr111 2.06", "CH₃COO: O137–Zr111 2.08, O140–Zr102 2.15", "CH₃COO: O144–Zr111 2.07, O147–Zr104 2.16"], "rise_from_its_starting_place_Å": -0.38, "bader_charges_e": {"Zr111": 2.83, "O130": -1.28, "O133": -1.28, "O137": -1.27, "O140": -1.28, "O144": -1.28, "O147": -1.27, "sum over the ligands": -1.93}, "gap_eV": {"r²SCAN+rVV10": 4.56, "HSE06-D3(BJ)": 5.71}, "band_edges_from_the_vacuum_eV": {"r²SCAN+rVV10": {"highest_filled": -7.8, "lowest_empty": -3.23}, "HSE06-D3(BJ)": {"highest_filled": -8.64, "lowest_empty": -2.93}}, "dipole_e_Å": 1.21, "positions_Å": "F101 1.16 4.04 19.56; Zr102 -1.83 -0.16 14.76; Zr103 4.61 3.35 14.68; Zr104 -1.27 7.03 14.74; Zr111 0.94 3.38 17.78; F117 0.69 2.54 15.84; F120 1.87 4.76 16.52; O130 4.68 3.30 16.84; C131 4.12 2.80 17.85; C132 4.92 2.41 19.03; O133 2.85 2.62 17.90; H134 4.52 2.89 19.92; H135 4.81 1.33 19.16; H136 5.97 2.66 18.89; O137 -0.01 1.58 18.16; C138 -0.32 0.39 17.76; C139 0.07 -0.75 18.62; O140 -0.91 0.19 16.67; H141 1.12 -0.97 18.40; H142 -0.02 -0.48 19.67; H143 -0.52 -1.64 18.38; O144 -0.68 4.66 17.64; C145 -1.26 5.79 17.55; C146 -2.52 5.98 18.31; O147 -0.80 6.73 16.83; H148 -2.28 5.98 19.38; H149 -3.02 6.90 18.03; H150 -3.17 5.12 18.12"}, {"state": "CH₃COOH", "formula": "C₂H₄O₂", "bonded_neighbours_Å": {"H1": "O2 0.97"}, "bader_charges_e": {"H1": 0.59, "O5": -1.23}}, {"state": "HF", "formula": "HF", "bonded_neighbours_Å": {"H1": "F2 0.92"}, "bader_charges_e": {"H1": 0.72, "F2": -0.72}}, {"state": "the surface without its Zr atom and 4 F", "formula": "Zr₃₅O₄₈F₄₄", "other_starts_relaxed_by_dft_lie_higher_by_eV": [0.06, 0.09, 0.1, 0.12, 0.15, 1.17, 1.21, 1.3, 1.33, 1.37], "bonded_neighbours_Å": {"F123": "Zr105 1.89", "F126": "Zr111 1.89", "F121": "Zr102 1.89", "Zr105": "F123 1.89, F99 2.23, O92 2.12, O109 2.15, O89 2.19, O86 2.23, O79 2.25", "F124": "Zr106 1.90", "Zr112": "F127 1.88, F117 2.12, F100 2.24, F114 2.41, O85 2.06, O109 2.15, O89 2.16", "Zr106": "F124 1.90, F119 2.19, O88 2.11, O108 2.13, O85 2.16, O91 2.25, O80 2.30"}, "gap_eV": {"r²SCAN+rVV10": 4.55, "HSE06-D3(BJ)": 5.69}, "dipole_e_Å": 0.01, "positions_Å": "Zr105 8.45 9.46 14.56; Zr106 14.61 13.20 14.60; Zr112 11.37 10.92 15.24; F121 5.50 10.90 16.69; F123 8.24 9.57 16.44; F124 14.81 12.93 16.47; F126 4.81 7.33 17.01"}, {"state": "ZrF(CH₃COO)₃", "formula": "ZrC₆H₉O₆F", "other_starts_relaxed_by_dft_lie_higher_by_eV": [0.06], "bonded_neighbours_Å": {"Zr1": "F2 1.90, O10 2.17, O3 2.18, O17 2.18, O6 2.23, O20 2.23, O13 2.24, C18 2.57, C4 2.57, C11 2.57"}, "bader_charges_e": {"Zr1": 2.72, "F2": -0.69, "O3": -1.24, "O6": -1.24, "O10": -1.24, "O13": -1.24, "O17": -1.23, "O20": -1.26}, "homo_lumo_gap_eV": {"r²SCAN+rVV10": 5.35, "HSE06-D3(BJ)": 6.7}, "positions_Å": "Zr1 9.20 7.69 10.41; F2 8.50 6.07 9.68; O3 8.23 9.21 9.20; C4 9.13 9.15 8.29; C5 9.02 9.97 7.06; O6 10.10 8.35 8.47; H7 8.36 9.45 6.36; H8 9.99 10.09 6.59; H9 8.57 10.93 7.29; O10 7.62 8.35 11.75; C11 8.07 7.65 12.72; C12 7.39 7.67 14.04; O13 9.11 6.95 12.52; H14 7.67 8.60 14.54; H15 6.31 7.69 13.90; H16 7.70 6.83 14.65; O17 11.27 7.07 10.70; C18 11.59 8.21 11.18; C19 12.99 8.46 11.64; O20 10.70 9.11 11.27; H21 13.69 8.12 10.87; H22 13.14 9.51 11.86; H23 13.17 7.86 12.53"}, {"state": "ZrF₄", "formula": "ZrF₄", "bonded_neighbours_Å": {"Zr1": "F5 1.90, F3 1.90, F2 1.90, F4 1.90"}, "bader_charges_e": {"Zr1": 2.75, "F5": -0.69}}]}, "notes_on_the_results": {"doubts": ["In the surface with 2 CH₃COO on its Zr atom and 2 F fewer, 5 atoms that lay over 6 Å from the site have moved by over 0.9 Å, so its energy includes a wider rearrangement, and may depend on the cell.", "In the surface with 3 CH₃COO on its Zr atom and 3 F fewer, 3 atoms that lay over 6 Å from the site have moved by over 0.9 Å, so its energy includes a wider rearrangement, and may depend on the cell."]}, "run_times": ["r²SCAN+rVV10 relaxation in our DFT code, with the learned potential PET-MAD choosing the steps, 58 runs (127 to 150 atoms): 41 to 341 s each on 16 vCPUs (AMD EPYC, AMD EPYC 9755, Intel Xeon, Intel Xeon Platinum 8259CL).", "r²SCAN+rVV10 single point in our DFT code, with a search for lower electronic states, 58 runs (127 to 150 atoms): 79 to 818 s each on 16 vCPUs (AMD EPYC, AMD EPYC 9755, Intel Xeon, Intel Xeon 6975P-C).", "search for low forms with the learned potential PET-MAD and D3(BJ), 15 runs (127 to 150 atoms): 934 to 5,855 s each on 16 vCPUs (AMD EPYC, Intel Xeon).", "search for low forms with the learned potential PET-MAD and D3(BJ), 2 runs (132 atoms): 2,909 to 4,368 s each on 32 vCPUs (AMD EPYC, Intel Xeon).", "rev-vdW-DF2 single point in our DFT code, with a search for lower electronic states, 5 runs (127 to 150 atoms): 92 to 159 s each on 16 vCPUs (AMD EPYC 9755).", "RPBE single point in our DFT code, with a search for lower electronic states, 5 runs (127 to 150 atoms): 53 to 123 s each on 16 vCPUs (AMD EPYC, AMD EPYC 9755).", "HSE06-D3(BJ) single point in our DFT code, with a search for lower electronic states, 5 runs (127 to 150 atoms): 18 to 37 s each on one H100.", "ωB97M-V single point in our DFT code, with a search for lower electronic states, 5 runs (127 to 150 atoms): 46 to 63 s each on one H100.", "search for a molecule's low forms with the learned potential OrbMol-v2, 4 runs (2 to 23 atoms): 13 to 138 s each on 8 vCPUs (AMD EPYC, Intel Xeon).", "r²SCAN+rVV10 relaxation of a molecule in our DFT code, with the learned potential OrbMol-v2 choosing the steps, 5 runs (2 to 23 atoms): 12 to 70 s each on 16 vCPUs (AMD EPYC, Intel Xeon).", "r²SCAN+rVV10 single point of a molecule in our DFT code, with a search for lower electronic states, 3 runs (2 to 8 atoms): 32 to 44 s each on 8 vCPUs (AMD EPYC).", "rev-vdW-DF2 single point of a molecule in our DFT code, with a search for lower electronic states, 3 runs (2 to 8 atoms): 18 to 25 s each on 8 vCPUs (AMD EPYC).", "RPBE single point of a molecule in our DFT code, with a search for lower electronic states, 3 runs (2 to 8 atoms): 9 to 12 s each on 8 vCPUs (AMD EPYC).", "HSE06-D3(BJ) single point of a molecule in our DFT code, with a search for lower electronic states, 2 runs (2 to 8 atoms): 19 to 28 s each on 8 vCPUs (AMD EPYC).", "ωB97M-V single point of a molecule in our DFT code, with a search for lower electronic states, 2 runs (2 to 8 atoms): 66 to 117 s each on 8 vCPUs (AMD EPYC).", "r²SCAN+rVV10 single point of a molecule in our DFT code, with a search for lower electronic states, 2 runs (23 atoms): 135 to 141 s each on 16 vCPUs (Intel Xeon).", "rev-vdW-DF2 single point of a molecule in our DFT code, with a search for lower electronic states (23 atoms): 93 s on 16 vCPUs (Intel Xeon).", "RPBE single point of a molecule in our DFT code, with a search for lower electronic states (23 atoms): 31 s on 16 vCPUs (Intel Xeon 6975P-C).", "HSE06-D3(BJ) single point of a molecule in our DFT code, with a search for lower electronic states (23 atoms): 13 s on one H100.", "ωB97M-V single point of a molecule in our DFT code, with a search for lower electronic states (23 atoms): 29 s on one H100.", "HSE06-D3(BJ) single point of a molecule in our DFT code, with a search for lower electronic states (5 atoms): 12 s on one H200.", "ωB97M-V single point of a molecule in our DFT code, with a search for lower electronic states (5 atoms): 14 s on one H200."]}